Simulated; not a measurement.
{"formula": "TbVO4", "space_group": "I4_1/amd", "property": "the elastic constants, and the bulk, shear and Young's moduli", "method": {"name": "small strains, starting from the crystal as relaxed in SCAN", "program": "VASP 6.6.1", "run_in": "SCAN", "as_run": ["VASP strained the relaxed crystal, in SCAN."], "in_general": "The cell is strained slightly along each independent direction, its atoms are relaxed, and the elastic constants are read from the stresses, in the ground state's own method and magnetic order. The moduli are Hill's means for a dense polycrystal at 0 K. They say how a perfect crystal gives at first, and nothing of when it yields or breaks. Our DFT code, VASP or ABINIT gives the forces and stresses, and our own scripts fit the constants to them. Outside our DFT code they also relax the atoms, and they correct VASP's stress for its cutoff.", "caveats": ["Our PAW files hold the 4f electrons of Tb in the core, as those of a trivalent ion, so its 4f moments and levels are left out unless a method treats that shell by name."]}, "notes": ["VASP strained the relaxed crystal, in SCAN."], "caution": "Some of these results are doubtful; see the notes after them.", "values": {"bulk_modulus_in_GPa": 148, "shear_modulus_in_GPa": 52, "Young's_modulus_in_GPa": 140}, "structure": {"origin_choice": 2, "cell": {"a": 7.121, "c": 6.277}, "sites": [["Tb", "4a", 0, 0.75, 0.125], ["V", "4b", 0, 0.25, 0.375], ["O", "16h", 0, 0.066, 0.2015]], "relaxed_in": "SCAN", "starting_structure": "a measured one from the Crystallography Open Database"}, "notes_on_the_results": {"notes": ["Elastic constants in GPa (atoms relaxed under strains of about 1%, x along a and y in the plane of a and b): C₁₁ = 264, C₁₂ = 55.2, C₁₃ = 96.2, C₃₃ = 328, C₄₄ = 48.2, C₆₆ = 16.5.", "A polycrystal, by Hill's mean: bulk modulus 148 GPa, shear modulus 52.1 GPa, Young's modulus 140 GPa, Poisson's ratio 0.34. The crystal is so anisotropic that the mean is only a rough guide, since Reuss's and Voigt's bounds put the shear modulus between 41.0 and 63.2 GPa."]}, "run_times": {"this_calculation": ["The learned potential PET-OMat, finite-difference Hessian to precondition DFT's relaxation, 4 runs (12 atoms): 10 to 13 s each on 4 vCPUs (Intel Xeon), summing to 45 s.", "VASP, SCAN relaxation in a fixed cell for the elastic constants, 4 runs (12 atoms, 5×5×5 k-mesh): from 8.3 min (4 steps) to 12 min (6 steps) on 16 vCPUs (AMD EPYC), summing to 39 min.", "Together these used 11 vCPU-hours."]}}